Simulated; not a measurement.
{"formula": "Y5Pt2In", "space_group": "I4/mcm", "property": "electric field gradients and quadrupole couplings", "method": {"name": "r²SCAN", "program": "dft", "known_error": "These runs use the DFT code's usual PAW data, as the ground state did."}, "notes": ["The gradients are for atoms at rest. Vzz is the tensor's principal value of largest size. A coupling is the size of eQVzz/h, for the isotope's tabulated quadrupole moment Q (Stone, IAEA, INDC(NDS)-0833, 2021). A site's number counts its element's sites in the structure's order.", "Spin–orbit coupling is left out, which can move the gradients at and beside Pt and In. In our tests it moved some heavy elements' by next to nothing, and Bi's in Bi₂Se₃ by over half.", "We haven't compared a gradient at Pt with measurement, so the known error doesn't cover it.", "The gradients are those of the magnetic state, whose order, uneven filling of the orbitals or slight distortion can give a site a gradient or an asymmetry that the structure's symmetry forbids. Where it makes a site's atoms differ, the largest is given. An NQR line leaves out the hyperfine field of that order, which would split it."], "caution": "Some of these results are doubtful; see the notes after them.", "structure": {"cell": {"a": 7.854, "c": 13.515}, "sites": [["Y", "4c", 0, 0, 0], ["Y", "16l", 0.1597, 0.6597, 0.1367], ["Pt", "8h", 0.3637, 0.8637, 0], ["In", "4a", 0, 0, 0.25]], "relaxed_in": "r²SCAN", "starting_structure": "a calculated one from the Alexandria database"}, "values": {"sites": {"Y1": {"Vzz_1e21_V_per_m2": 2.7, "asymmetry": 0.0}, "Y2": {"Vzz_1e21_V_per_m2": 0.91, "asymmetry": 0.72}, "Pt": {"Vzz_1e21_V_per_m2": -11.2, "asymmetry": 0.92, "Vzz_axis": "at right angles to c (towards a neighbouring Pt)"}, "In": {"Vzz_1e21_V_per_m2": -4.85, "asymmetry": 0.0, "isotope": "115In", "quadrupole_coupling_size_MHz": 90.6, "highest_NQR_line_MHz": 15.1}}}, "ground_state": {"method": "r²SCAN", "program": "dft", "energy_above_hull_meV_per_atom": 4, "magnetic_order": "ferromagnetic"}, "notes_on_the_results": {"notes": ["By Löwdin's projections in the DFT code, Pt's d orbitals hold 9.00 electrons, and dxy + dx²−y² − (dxz + dyz)/2 − dz² is +0.03, with z along the axis of Vzz. These counts move charge from anions to cations, so they compare only between sites with like neighbours, and to about 0.03 electron. A positive imbalance makes Vzz more positive, but uneven p orbitals, which aren't counted, often outweigh it.", "The gradient at Pt is what is left of large parts that cancel.", "At Y1, Y2 and In, a coarser mesh of k-points may change the gradient by up to a quarter, or by 0.04 × 10²¹ V/m² where it is small.", "Where the asymmetry is near 1, Vzz's sign and axis say little.", "The remaining notes are on the crystal's structure and ground state.", "DFT often gives a metal weak moments that the real one lacks, so this one's may not be real."]}, "run_times": {"this_property": ["r²SCAN single point with electric field gradients (16 atoms, 432 k-points, spin-polarised): 61 s on 16 vCPUs (Intel Xeon).", "r²SCAN single point with electric field gradients on a coarser k-mesh as a check (16 atoms, 245 k-points, spin-polarised): 5.5 min on 4 vCPUs (Intel Xeon).", "r²SCAN single point (16 atoms, 245 k-points, spin-polarised): 56 s on 16 vCPUs (AMD EPYC).", "Together these used 53 vCPU-minutes."]}}